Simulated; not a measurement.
{"formula": "Pd2AgAu", "space_group": "R3m", "property": "Mössbauer parameters", "of": {"nucleus": "197Au"}, "method": {"name": "r²SCAN", "program": "dft", "known_error": "Those of linear gold(I) were 11 to 38% too small, and those of square-planar gold(III) up to 1.9 mm/s off, most of all where the measured one is near zero."}, "notes": ["Spin–orbit coupling is left out, which can move the gradients at and beside Au. In our tests it moved some heavy elements' by next to nothing, and Bi's in Bi₂Se₃ by over half."], "values": {"sites": {"Au": {"isomer_shift_mm_per_s": null, "quadrupole_splitting_mm_per_s": 0.53, "Vzz_1e21_V_per_m2": 4.95, "asymmetry": 0, "Vzz_axis": "along c"}}}, "structure": {"cell": {"a": 2.834, "c": 27.779}, "sites": [["Pd", "3a", 0, 0, 0], ["Pd", "3a", 0, 0, 0.2528], ["Ag", "3a", 0, 0, 0.5038], ["Au", "3a", 0, 0, 0.7502]], "relaxed_in": "r²SCAN", "starting_structure": "a calculated one from the Materials Project"}, "ground_state": {"method": "r²SCAN", "program": "dft", "energy_above_hull_meV_per_atom": 55, "magnetic_order": "none"}, "notes_on_the_results": {"notes": ["The parameters are for atoms at rest. Velocities are for the γ ray of 77.3 keV. The splitting has the sign of eQVzz, for the ground level's tabulated quadrupole moment Q of +547 mb (Stone, IAEA, INDC(NDS)-0833, 2021).", "At Au the isomer shift comes out as +0.06 mm/s.", "By Löwdin's projections in the DFT code, Au's d orbitals hold 9.76 electrons, and dxy + dx²−y² − (dxz + dyz)/2 − dz² is −0.01, with z along the axis of Vzz. These counts move charge from anions to cations, so they compare only between sites with like neighbours, and to about 0.03 electron. A positive imbalance makes Vzz more positive, but uneven p orbitals, which aren't counted, often outweigh it.", "The isomer shift is against a source in Pt, from the density at the nucleus by a straight line that is fitted to the measured shifts of 12 sites. It misses those by nearly a fifth of their range, so the shift isn't given as a value.", "The remaining notes are on the crystal's structure and ground state.", "The crystal lies 55 meV per atom above another structure of this formula, one built by analogy with a form of LiPd₂Au, in space group Imma."]}, "run_times": {"this_property": ["r²SCAN single point with electric field gradients (4 atoms, 16,000 k-points): 2.1 min on 4 vCPUs (Intel Xeon).", "r²SCAN single point with electric field gradients on a coarser k-mesh as a check (4 atoms, 6,912 k-points): 54 s on 4 vCPUs (Intel Xeon).", "r²SCAN single point (4 atoms, 3,456 k-points): 52 s on 4 vCPUs (Intel Xeon).", "Together these used 15 vCPU-minutes."]}}